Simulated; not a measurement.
{"formula": "Ca5Ge3", "space_group": "I4/mcm", "property": "Seebeck coefficient against doping and temperature", "of": {"carriers": "electrons"}, "method": {"name": "Boltzmann equation at a constant relaxation time, on HSE06's bands with spin–orbit coupling, as our own script fitted them to its levels and r²SCAN's", "program": "The DFT code and BoltzTraP2 26.3.1", "known_error": "In our tests on five undoped semimetals at 300 K, it had the wrong sign in two, and missed the measured coefficients by 8 to 79 μV/K, while it gave another, Fe₂VAl, a false gap of about 1 eV. In later tests with the DFT code on ScAs and WSi₂, whose bands overlap by over 1 eV, it had the right signs, and missed their small coefficients by up to 7 μV/K. Our only test on a doped crystal whose bands overlap by over 0.1 eV in r²SCAN was Cu₃SbSe₄, which is really a semiconductor, and there it missed measured coefficients by up to 370 μV/K."}, "notes": ["BoltzTraP2 interpolated the bands from 290 k-points that symmetry leaves distinct, and misses further points near the edges by about 3 meV.", "Each mass is that of one parabolic band with as many electrons and the same conductivity or Seebeck coefficient. Those are of the electrons alone, and count the undoped crystal's own among them.", "The values without an axis are for grains of all orientations side by side.", "While one sign of carrier conducts, the coefficient depends on how the relaxation time changes with energy, and not on its length. The second set of values has scattering in proportion to the density of states, which in doped crystals missed measurements by more, nearly always falling short, and sometimes had the wrong sign. Among undoped semimetals it had the measured sign in CoSi, NbP, NbAs, TaAs and ScAs, but on r²SCAN's bands not in Fe₂VAl.", "Doping only moves the Fermi level in the static crystal's bands, which is crude at 10²¹ per cm³. Phonon drag and polarons are left out, and whether the crystal can be so doped or so heated isn't calculated."], "caution": "Some of these results are doubtful; see the notes after them.", "values": {"net_doping_per_cm3": [1e+18, 1e+19, 1e+20, 1e+21], "seebeck_coefficient_microvolt_per_K": {"300 K": [0, -3, -26, -22], "600 K": [-21, -22, -35, -41], "900 K": [-36, -37, -44, -58]}, "seebeck_coefficient_with_scattering_by_density_of_states_microvolt_per_K": {"300 K": [-93, -90, -56, -7], "600 K": [-66, -64, -49, -9], "900 K": [-53, -53, -45, -13]}, "seebeck_coefficient_by_axis_microvolt_per_K": {"a": {"300 K": [-28, -29, -41, -25], "600 K": [-49, -50, -57, -46], "900 K": [-65, -66, -70, -63]}, "c": {"300 K": [49, 47, 10, -4], "600 K": [42, 41, 24, -15], "900 K": [44, 43, 33, -24]}}, "conductivity_over_relaxation_time_1e18_per_ohm_m_s": {"300 K": [11, 11, 12, 42], "600 K": [16, 16, 17, 42], "900 K": [20, 20, 21, 42]}, "conductivity_over_relaxation_time_by_axis_1e18_per_ohm_m_s": {"a": {"300 K": [11, 11, 13, 55], "600 K": [16, 16, 18, 55], "900 K": [22, 22, 24, 54]}, "c": {"300 K": [12, 12, 11, 18], "600 K": [14, 14, 14, 18], "900 K": [16, 16, 16, 18]}}, "undoped_seebeck_coefficient_microvolt_per_K": {"300 K": 0, "600 K": -20, "900 K": -36}, "undoped_seebeck_coefficient_with_scattering_by_density_of_states_microvolt_per_K": {"300 K": -93, "600 K": -66, "900 K": -54}, "undoped_seebeck_coefficient_by_axis_microvolt_per_K": {"a": {"300 K": -28, "600 K": -49, "900 K": -65}, "c": {"300 K": 50, "600 K": 43, "900 K": 44}}, "undoped_conductivity_over_relaxation_time_1e18_per_ohm_m_s": {"300 K": 11, "600 K": 16, "900 K": 20}, "undoped_conductivity_over_relaxation_time_by_axis_1e18_per_ohm_m_s": {"a": {"300 K": 11, "600 K": 16, "900 K": 22}, "c": {"300 K": 12, "600 K": 14, "900 K": 16}}, "undoped_carriers_of_each_sign_per_cm3": {"300 K": 9.5e+19, "600 K": 1.7e+20, "900 K": 2.7e+20}, "fermi_level_above_the_conduction_band_bottom_eV": {"300 K": [0.11, 0.11, 0.15, 0.48], "600 K": [0.16, 0.16, 0.18, 0.47], "900 K": [0.2, 0.2, 0.22, 0.47]}, "conductivity_mass_in_electron_masses": {"300 K": [0.32, 0.32, 0.33, 0.66], "600 K": [0.38, 0.38, 0.39, 0.67], "900 K": [0.46, 0.46, 0.47, 0.68]}, "seebeck_mass_in_electron_masses": {"300 K": [0.51, 0.51, 0.48, 0.73], "600 K": [0.49, 0.49, 0.48, 0.7], "900 K": [0.52, 0.52, 0.53, 0.68]}, "highest_power_factor_over_relaxation_time_1e10_W_per_m_K2_s": {"300 K": 2.0, "600 K": 7.2, "900 K": 14}, "doping_at_that_power_factor_per_cm3": {"300 K": 1e+21, "600 K": 1e+21, "900 K": 1e+21}, "seebeck_coefficient_at_that_power_factor_microvolt_per_K": {"300 K": -22, "600 K": -41, "900 K": -58}, "overlap_of_these_bands_eV": 0.12}, "structure": {"cell": {"a": 7.694, "c": 14.803}, "sites": [["Ca", "4c", 0, 0, 0], ["Ca", "16l", 0.1794, 0.6794, 0.139], ["Ge", "4a", 0, 0, 0.25], ["Ge", "8h", 0.3825, 0.8825, 0]], "relaxed_in": "r²SCAN", "starting_structure": "a measured one from the Crystallography Open Database"}, "ground_state": {"method": "r²SCAN", "program": "dft", "energy_above_hull_meV_per_atom": 1, "magnetic_order": "none"}, "notes_on_the_results": {"notes": ["The bands are r²SCAN's, corrected by a fit to HSE06's own levels at 47 k-points. Near the edges the fit misses a point that is left out of it by about 11 meV, on average.", "The bands have an overlap of 0.12 eV, against an overlap of 0.15 eV in r²SCAN with spin–orbit coupling. A narrow gap or an overlap can change much with the method, and these results with it.", "Within 0.3 eV of their bottom, the conduction bands have minima at the zone-boundary point k = (0, 0, 1) (one valley) and at a point near k = (0.02, 0, 0.15) (2 valleys, 0.01 eV higher). Here k is in the reciprocal axes of the conventional cell. Near the valence band's top the fit misses one of HSE06's own levels by 25 meV. Valleys with a barrier of under 15 meV between them count as one.", "If the real crystal has a gap, even HSE06 may leave it too narrow or closed, since the structure was relaxed without one, which can move the bonds that set it.", "The undoped crystal's own electrons and holes change the coefficient by 10 μV/K or more up to 10²⁰ per cm³ at 300 K, up to 10²⁰ at 600 K and up to 10²⁰ at 900 K, and the second set's often at heavier doping and lower temperature too. Those values hang on the overlap, and on giving electrons and holes the same relaxation time.", "The undoped values hang on the overlap, and the coefficient above all on the assumption that electrons and holes have the same relaxation time.", "The highest power factor is sought among the dopings of 10¹⁷ to 10²¹ per cm³ that give the coefficient the carriers' own sign, and leave the Fermi level within 0.5 eV of the overlap. At 300, 600 and 900 K it is still rising at one of those limits. At 300, 600 and 900 K its coefficient is under 100 μV/K in size, so the carriers' own conduction of heat would leave a poor thermoelectric.", "The remaining notes are on the crystal's structure and ground state.", "The ground state's bands, in r²SCAN, touch or overlap only slightly, and that functional can close a real gap."]}, "run_times": {"this_property": ["r²SCAN+SOC single point with band energies, 10 runs (16 atoms, 147 k-points): from 23 s (bands at 5 k-points) to 84 s (bands at 69 k-points) on 16 vCPUs (AMD EPYC), summing to 8.9 min.", "Gaussian-process model of a hybrid's correction to the bands, 4 runs: 2 to 3 s each on 4 vCPUs (AMD EPYC), summing to 9 s.", "HSE06+SOC single point with band energies, 7 runs (16 atoms, 16 k-points, bands at 6 k-points, light settings): 71 to 88 s each on 32 vCPUs (AMD EPYC), summing to 9.1 min.", "BoltzTraP2, band interpolation and Boltzmann transport (16 atoms, 10 bands, 290 irreducible k-points): 10 s on 4 vCPUs (AMD EPYC).", "BoltzTraP2, band interpolation and search for valleys (16 atoms, 10 bands, 290 irreducible k-points): 8 s on 4 vCPUs (AMD EPYC).", "Together these used 7.3 vCPU-hours."]}}